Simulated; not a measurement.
{"formula": "FeCo7", "space_group": "Cmmm", "property": "Bader charges", "method": {"name": "r²SCAN, with Bader's analysis of the density", "program": "our DFT code", "known_error": "In our tests on over 100 crystals, our DFT code's and VASP's mean charges of an element differed by 0.01 e in the median, and by about 0.3 e at most, in perchlorates, where our DFT code's match a calculation with all the electrons."}, "notes": ["A Bader charge is not an oxidation state: in a salt it's usually smaller, and in an alloy it also counts how the atoms share the space.", "Our own script averages the atoms' charges, and gives any maximum of the density on a bond between two like atoms of a non-metal or metalloid to those atoms.", "Electrons between the atoms, as in an electride, count as an atom's unless the density has a maximum there.", "The remaining notes are on the crystal's structure and ground state.", "r²SCAN puts the magnetic metals Cr, Fe and Co too low in energy beside many of their compounds, so one that has been made can seem unstable, most of all where that element is among its competing phases.", "r²SCAN can give a metal moments that are too large, or that the real one lacks, and can choose the wrong order."], "structure": {"cell": {"a": 4.971, "b": 9.956, "c": 3.539}, "sites": [["Fe", "2a", 0, 0, 0], ["Co", "2b", 0.5, 0, 0], ["Co", "4i", 0, 0.253, 0], ["Co", "8q", 0.2473, 0.3735, 0.5]], "relaxed_in": "r²SCAN", "starting_structure": "a calculated one from the Alexandria database"}, "values": {"mean_charges_e": {"Fe": 0.29, "Co": -0.04}, "mean_basin_volumes_Å3": {"Fe": 10.6, "Co": 11.0}}, "ground_state": {"method": "r²SCAN", "program": "our DFT code", "energy_above_hull_meV_per_atom": 44, "magnetic_order": "ferromagnetic"}, "run_times": {"this_property": ["Our DFT code, r²SCAN single point with Bader charges (8 atoms, 960 k-points, spin-polarised): 42 s on 16 vCPUs (AMD EPYC)."]}}